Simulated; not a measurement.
{"formula": "TiNiPtZn", "space_group": "I-4m2", "property": "core-level shift in X-ray photoemission", "of": {"line": "Zn 2p", "reference": "zinc, in space group 194"}, "method": {"name": "r²SCAN without spin–orbit coupling, with a core electron lifted to the Fermi level on one atom in a supercell of 32 atoms, and the valence electrons relaxed (ΔSCF). Our own script subtracts the reference crystal's result", "program": "VASP 6.6.1", "known_error": "In our tests on 43 lines of metals it missed the measured shifts by 0.3 eV on average, and Pd's and Pt's in intermetallics were about 0.6 too high."}, "notes": ["A positive shift is a higher binding energy than the reference's. The initial-state part is from the level's depth in the ground state, and the screening part is positive where the hole is screened less well than in the reference. Satellites, vibrations and surfaces are left out.", "The level's depth is from the crystal's own cell, and the screening part from two runs of the supercell with the same settings, with the hole and without. There the hole's atom is a species of its own, and the others may have softer PAW files.", "The reference was calculated at its measured structure."], "values": {"binding_energy_from_the_fermi_level_eV": 1021.58, "binding_energy_shift_eV": -0.22, "initial_state_part_eV": -0.2, "screening_part_eV": -0.03, "counted_from": "the Fermi level", "reference_counted_from": "the Fermi level"}, "structure": {"cell": {"a": 3.85, "c": 7.294}, "sites": [["Ti", "2a", 0, 0, 0], ["Ni", "2c", 0, 0.5, 0.25], ["Pt", "2d", 0, 0.5, 0.75], ["Zn", "2b", 0, 0, 0.5]], "relaxed_in": "r²SCAN", "starting_structure": "a calculated one from the Alexandria database"}, "ground_state": {"method": "r²SCAN", "program": "our DFT code", "energy_above_hull_meV_per_atom": 0, "magnetic_order": "none"}, "run_times": {"this_property": ["VASP, r²SCAN ground state with its core levels, 2 runs: 24 s (2 atoms, 8,750 k-points) and 2.3 min (4 atoms, 3,888 k-points) on 16 vCPUs (AMD EPYC).", "VASP, r²SCAN ΔSCF core-level binding energy from a ground state and a core-hole run, 2 runs: 4.2 min (32 atoms, 75 k-points) and 4.3 min (36 atoms, 4×4×4 k-mesh) on 16 vCPUs (AMD EPYC).", "Together these used 3.0 vCPU-hours.", "Its runs, timed or not, include those on its reference."]}}